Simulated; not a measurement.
{"formula": "CsTmS2", "space_group": "P6_3/mmc", "property": "band gap under pressure", "method": {"name": "r²SCAN+rVV10, from cells of slightly less and more volume with the shape and atoms relaxed, at 0 K", "program": "our DFT code", "known_error": "In our tests of r²SCAN on nine mostly stiff crystals without moments, the gap's dE/d ln V was on average 1.0 eV from the measured one and its dE/dP 7 meV per GPa, though a soft crystal's error per GPa can be many times that; none of those tests used our PAW files with 4f in the core."}, "notes": ["With 4f held in the core, the band edges are those of the other electrons, and the real crystal may have a 4f level between them.", "The remaining notes are on the crystal's structure and ground state.", "Tm is calculated as trivalent, with its 4f electrons held in the core, so their moment and levels are left out. Its PAW file is pslibrary's, regenerated with an added f projector that was set by agreement with VASP.", "Tm's empty 4f level may really lie below the conduction band, and narrow the gap.", "The gap in r²SCAN+rVV10 is usually too narrow, unless a real 4f level lies inside it."], "caution": "Some of these results are doubtful; see the notes after them.", "structure": {"cell": {"a": 3.995, "c": 15.97}, "sites": [["Cs", "2c", "1/3", "2/3", 0.25], ["Tm", "2a", 0, 0, 0], ["S", "4f", "1/3", "2/3", 0.5905]], "relaxed_in": "r²SCAN+rVV10", "starting_structure": "a calculated one from the Materials Project"}, "values": {"gap_slope_with_pressure_meV_per_GPa": -38.8, "gap_slope_with_log_volume_eV": 1.94, "least_direct_gap_slope_with_log_volume_eV": null, "hydrostatic_bulk_modulus_GPa": 50.0}, "ground_state": {"method": "r²SCAN+rVV10", "program": "our DFT code", "energy_above_hull_meV_per_atom": 0, "band_gap_eV": 2.5, "magnetic_order_without_4f_moments": "none"}, "notes_on_the_results": {"notes": ["With 2% less and more volume (steps of 0.02 in ln V), and the shape and atoms relaxed, the pressure changes by +1.05 and −0.95 GPa, which is a bulk modulus of 50.0 GPa. Each 1% of volume changes a by 0.35% and c by 0.30%.", "The r²SCAN+rVV10 gap changes by −40 meV when squeezed and by +38 meV when stretched, so dE/d ln V is 1.94 eV and dE/dP is −38.8 meV per GPa.", "The least direct gap changes by −45 meV when squeezed and by +21 meV when stretched. Those make no single slope. The squeezed side alone gives a dE/d ln V of 2.24 eV and the stretched side 1.04, and neither counts as a result."]}, "run_times": {"this_property": ["Our DFT code, r²SCAN+rVV10 relaxation in a fixed cell, 5 runs (8 atoms, 300 k-points): from 6 s (1 step) to 11 s (3 steps) on 16 vCPUs (AMD EPYC), summing to 42 s.", "Our DFT code, r²SCAN+rVV10 single point with band energies, 3 runs (8 atoms, 72 k-points): from 12 s (bands at 24 k-points) to 13 s (bands at 26 k-points) on 4 vCPUs (AMD EPYC), summing to 38 s.", "Together these used 14 vCPU-minutes."]}}